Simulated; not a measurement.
{"formula": "AgIn4GaSe8", "space_group": "P-42m", "property": "band gap", "method": {"name": "HSE06, without phonons or spin–orbit coupling, but for the values that name the coupling", "program": "dft", "known_error": "In our tests on 80 compounds of Cu or Ag, HSE06 missed the measured gap by 0.35 eV on average, and was usually too narrow."}, "values": {"band_gap_eV": 1.29, "gap_type": "indirect", "valence_top_at": "A", "conduction_bottom_at": "Γ", "least_direct_gap_eV": 1.38, "least_direct_gap_at": "Γ", "band_gap_with_spin_orbit_eV": 1.29}, "structure": {"cell": {"a": 5.795, "c": 11.533}, "sites": [["Ag", "1a", 0, 0, 0], ["In", "4m", 0, 0.5, 0.2522], ["Ga", "1b", 0.5, 0.5, 0.5], ["Se", "4n", 0.2401, 0.2401, 0.3986], ["Se", "4n", 0.2731, 0.2731, 0.8795]], "relaxed_in": "r²SCAN+rVV10", "starting_structure": "a calculated one, made by putting other elements into a structure from the Materials Project or the Crystallography Open Database and relaxing it with the learned potential PET-OMat"}, "ground_state": {"method": "r²SCAN+rVV10", "program": "dft", "energy_above_hull_meV_per_atom": 11, "band_gap_eV": 0.74, "magnetic_order": "none"}, "notes_on_the_results": {"notes": ["Spin–orbit coupling doesn't change the gap in r²SCAN on this structure, and so is taken not to change HSE06's."]}, "run_times": {"this_property": ["HSE06 single point with band energies (14 atoms, 75 k-points, bands at 5 k-points): 91 s on 16 vCPUs (AMD EPYC).", "r²SCAN single point, 2 runs (14 atoms): 18 s (32 k-points) and 29 s (100 k-points) on 4 vCPUs (AMD EPYC).", "r²SCAN single point with band energies (14 atoms, 64 k-points, bands at 59 k-points): 19 s on 16 vCPUs (AMD EPYC).", "r²SCAN single point with band energies (14 atoms, 64 k-points, bands at 14 k-points): 38 s on 4 vCPUs (AMD EPYC).", "r²SCAN+SOC single point with band energies (14 atoms, 75 k-points, with a search for the band edges over many further k-points): 93 s on 16 vCPUs (AMD EPYC).", "Together these used 60 vCPU-minutes.", "Of these, the runs added for a study of the band edges with spin–orbit coupling (methods run: r²SCAN, r²SCAN+SOC) used 36 vCPU-minutes.", "A calculation may also rest on runs that weren't added for it."]}}